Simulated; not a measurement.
{"series": "decomposition of an adsorbed fragment, as the strain changes (reaction: SiH₂Cl* → SiHCl* + H*; crystal: Ge; face: (001)-2×1; cover of the other sites: none; other atom's group: Cl; at the two atoms of one dimer (Ge–SiH₂Cl and Ge–Cl))", "what_changes": "the strain", "about": "These values are gathered from the members' own records, and the series may have further members that aren't given here. A pair of members is compared in the methods that have both. The methods disagree on it if two put it in opposite orders, each by more than any stated margin, and it's otherwise too close to tell if one is within that margin. Signs are counted likewise. A percentage is null where the mean size is within the margin. Agreement between methods doesn't show that they're right.", "quantities": [{"quantity": "the reaction energy, in eV", "methods_and_checks": ["Plane-wave PAW DFT on slabs in the DFT code, with no zero-point terms. A learned potential proposed the structures, r²SCAN+rVV10 converged them, and any other method is a single point on those. This sort of step missed our check against measurements. Against a barrier that we estimated from the measured lifetime of SiH₃ on Si(001) and an assumed prefactor, with zero-point terms added and the lowest of our mechanisms, r²SCAN+rVV10 was 0.34 eV too low (36% of its size). On the same structures the error was 0.34 eV (37%) in HSE06-D3(BJ), 0.53 eV (56%) in rev-vdW-DF2, 0.40 eV (43%) in RPBE. RPBE has no dispersion term, so can put a state that dispersion binds, as it does a large adsorbed molecule, far too high. The methods' agreement is therefore also counted without it."], "members": [{"member": "strained by −3.0% in its plane", "note": "Its own record lists a doubt.", "r²SCAN+rVV10": -0.3, "HSE06-D3(BJ)": -0.24, "rev-vdW-DF2": -0.1, "RPBE": -0.13}, {"member": "strained by −1.5% in its plane", "note": "Its own record lists a doubt.", "r²SCAN+rVV10": -0.26, "HSE06-D3(BJ)": -0.19, "rev-vdW-DF2": -0.06, "RPBE": -0.1}, {"member": "none", "note": "Its own record lists a doubt.", "r²SCAN+rVV10": -0.22, "HSE06-D3(BJ)": -0.14, "rev-vdW-DF2": -0.03, "RPBE": -0.07}, {"member": "strained by +1.5% in its plane", "note": "Its own record lists a doubt.", "r²SCAN+rVV10": -0.18, "HSE06-D3(BJ)": -0.1, "rev-vdW-DF2": 0.0, "RPBE": -0.04}], "agreement": {"margin": 0.03, "all methods but RPBE": {"on_each_member's_sign": {"agree": 2, "disagree": 0, "too_close_to_tell": 2}, "on_each_pair's_order": {"agree": 4, "disagree": 0, "too_close_to_tell": 2}}, "all methods": {"on_each_member's_sign": {"agree": 2, "disagree": 0, "too_close_to_tell": 2}, "on_each_pair's_order": {"agree": 3, "disagree": 0, "too_close_to_tell": 3}}, "HSE06-D3(BJ) against r²SCAN+rVV10": {"on_each_member's_sign": {"agree": 4, "disagree": 0}, "on_each_pair's_order": {"agree": 6, "disagree": 0}, "mean_difference": 0.0725, "mean_absolute_difference_as_percent_of_the_mean_size": 30.2, "mean_absolute_difference_in_changes_between_members_as_percent_of_their_mean_size": 17.5}, "rev-vdW-DF2 against r²SCAN+rVV10": {"on_each_member's_sign": {"agree": 2, "disagree": 0, "too_close_to_tell": 2}, "on_each_pair's_order": {"agree": 4, "disagree": 0, "too_close_to_tell": 2}, "mean_difference": 0.193, "mean_absolute_difference_as_percent_of_the_mean_size": 80.2, "mean_absolute_difference_in_changes_between_members_as_percent_of_their_mean_size": 17.5}, "RPBE against r²SCAN+rVV10": {"on_each_member's_sign": {"agree": 4, "disagree": 0}, "on_each_pair's_order": {"agree": 3, "disagree": 0, "too_close_to_tell": 3}, "mean_difference": 0.155, "mean_absolute_difference_as_percent_of_the_mean_size": 64.6, "mean_absolute_difference_in_changes_between_members_as_percent_of_their_mean_size": 25.0}}}]}